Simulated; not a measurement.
{"material": "amorphous SiO₂/largely crystalline HfO₂ with an oxide layer of 50% Tb and 50% Tm", "family": "dipole layers between amorphous silica and largely crystalline hafnia", "design": {"dopant": "Tb", "codopant": "Tm", "share": 50}, "added_cations_1e14_per_cm2": {"Tb": 3.63, "Tm": 3.63}, "method": "Learned potentials made this structure. NEP89 quenched the two films, and PET-MAD relaxed them, and then, with every mass set to 25 u, melted the middle of the stack at 5000 K, held it at 3200 K for 4.5 ps, cooled it to 1400 K in 9 ps and then to 100 K, and relaxed it. r²SCAN in our DFT code at 500 eV (PAW, Γ point, dipole correction) then relaxed it for up to 12 steps, towards 0.12 eV/Å. Atoms tagged 0 stayed where the potentials put them, and those tagged 2 moved as one body. The undoped stacks' and crystalline oxides' values were calculated beforehand in our DFT code, with the same PAW files. A threshold shift is the vacuum step of a blank, which is the same stack with a layer of HfO₂, less this stack's. The learned potential is poor for open 4f shells, so it melted Y in place of Tb, and only the DFT relaxation tells the two apart. There Tb is trivalent, with its 4f electrons held in the core, so their levels are left out of the gap. The learned potential is poor for open 4f shells, so it melted Lu in place of Tm, and only the DFT relaxation tells the two apart. There Tm is trivalent, with its 4f electrons held in the core, so their levels are left out of the gap.", "check_against_measurements": "This method missed its check: for six elements, differences between mean shifts were 0.32 V off, where 0.25 was allowed and predicting no change gives 0.44. That supports a large change's direction, and not its size. The other quantities are unchecked. No measured shift was compared for Tb. No measured shift was compared for Tm.", "limits": "There is no silicon channel, gate metal or fixed charge, and the layer was put at the interface by hand. The potentials have no explicit long-range electrostatics. PET-MAD's energies favour large dipoles more than r²SCAN's do, so it probably exaggerates differences between layers. The slab's free faces can set its gap. The melt's height is fixed by an assumed volume for each oxide, which the added thickness mostly repeats.", "note": "This is one small glass. Its step scatters from glass to glass by 0.6 to 1.2 V, depending on the layer, so only the mean of many is a prediction. A state's shares are as our DFT code divides it among the atoms, and another division would give other shares.", "caution": "Some of these results are doubtful; see the notes after them.", "zero_of_the_shifts": "The blank only adds HfO₂ to HfO₂, which should shift nothing, yet its vacuum step lies 0.26 ± 0.05 V from that of the stack with no layer, for an unknown cause. So the zero of these shifts is unsure by about that much, and those from the blank were mostly more negative than the measured ones.", "threshold_shift_of_all_cells_V": {"mean": -0.295, "standard_error": 0.077, "cells": 128, "mean_from_the_stack_with_no_layer": -0.03}, "r2SCAN": {"vacuum_step_hafnia_less_silica_eV": -1.08, "slab_gap_eV": 4.207, "highest_filled_state_shares": {"O": 0.96, "Si": 0.01, "Hf": 0.02, "Tb": 0.01, "Tm": 0.01}, "lowest_empty_state_shares": {"O": 0.39, "Si": 0.0, "Hf": 0.61, "Tb": 0.0, "Tm": 0.0}, "threshold_shift_V": -0.761, "largest_force_left_eV_per_angstrom": 0.113, "dopants": {"Tb": {"effective_coordination_number": 6.08, "oxygen_bond_angstrom": 2.296, "share_of_its_oxygens_on_Si": 0.3, "share_of_its_oxygens_on_Hf": 0.78}, "Tm": {"effective_coordination_number": 4.22, "oxygen_bond_angstrom": 2.159, "share_of_its_oxygens_on_Si": 0.82, "share_of_its_oxygens_on_Hf": 0.24}}, "Si_O_Si_bridges": 40, "oxygens_on_one_Si": 16, "O_O_bonds": 0}, "structure_from_the_learned_potentials": {"cell_angstrom": [10.5, 10.5, 30.0], "elements": "O Si O Si O O Si Si O Si O Si O O O O Si O O O O Si Si O O O Si O O O O O Si O O O O Si O O O O Si O O Si Si Si O O O Si O O Si O O O O O O Si Si O O O O O Si Si Si Si O Hf O O Hf O O O Hf Hf O O O Hf O Hf O Hf O O Hf O O O O Hf O O O O O Hf Hf O O Hf Hf O O Hf Hf O Hf O O Hf O O O O O O O O Hf O Hf O Hf O O O O O O Hf O O O Hf Hf Hf O O O O O Tb O O Tb Tm O O Tm Tm Tb O O Tm Tb O", "tags": "00111000011111000101011110011001010101110110101111110011011000000000001111222222211212111121222212111111212122222222212111122221112212121111211111111111111111111111", "positions_angstrom": [[10.264, 2.8, 5.773], [2.263, 7.018, 7.318], [10.39, 8.341, 16.498], [5.552, 2.31, 11.84], [3.519, 7.265, 11.471], [3.798, 2.827, 8.562], [10.419, 5.594, 7.813], [8.931, 3.667, 6.282], [3.517, 6.931, 6.314], [6.216, 6.885, 14.026], [3.713, 0.737, 10.076], [3.332, 2.345, 10.049], [8.968, 4.439, 11.814], [5.154, 9.122, 10.817], [2.628, 7.058, 8.898], [5.298, 7.05, 8.138], [6.586, 6.3, 8.73], [4.348, 3.074, 11.092], [7.691, 7.498, 8.796], [8.914, 6.848, 11.037], [1.378, 5.684, 7.134], [9.625, 1.115, 13.727], [4.364, 8.502, 12.079], [9.057, 2.45, 10.219], [0.596, 0.166, 11.432], [4.754, 1.205, 6.621], [3.985, 2.627, 6.958], [6.124, 1.06, 10.922], [0.888, 3.086, 16.158], [5.816, 10.239, 8.592], [1.142, 0.468, 6.403], [5.425, 8.126, 13.229], [9.658, 3.0, 8.843], [3.401, 9.616, 12.791], [2.437, 2.69, 6.41], [0.398, 2.182, 13.546], [10.167, 6.987, 8.59], [7.825, 5.726, 11.502], [2.46, 8.532, 17.034], [6.804, 3.336, 11.703], [7.506, 3.908, 5.496], [1.239, 8.3, 10.876], [5.2, 0.046, 10.076], [3.308, 9.922, 7.713], [2.592, 1.568, 14.912], [5.055, 7.336, 6.551], [0.425, 9.665, 10.24], [9.058, 7.623, 9.61], [6.758, 5.638, 10.239], [5.179, 1.861, 13.305], [9.407, 9.147, 9.956], [1.371, 7.722, 16.081], [1.452, 8.335, 6.809], [1.031, 9.946, 8.81], [2.244, 7.018, 10.483], [1.876, 2.73, 10.561], [5.306, 8.948, 6.327], [1.538, 5.702, 10.993], [7.032, 6.041, 12.845], [5.923, 6.235, 5.686], [10.247, 4.506, 8.995], [1.723, 9.815, 7.388], [6.281, 4.722, 6.257], [6.855, 5.044, 7.746], [4.933, 3.802, 6.329], [8.547, 2.899, 7.665], [9.44, 5.187, 6.592], [0.447, 2.175, 8.258], [0.943, 2.064, 6.688], [4.836, 10.209, 7.286], [1.484, 2.729, 14.659], [8.336, 2.913, 11.595], [0.713, 5.746, 20.48], [6.367, 0.914, 17.056], [0.736, 6.374, 24.441], [0.73, 8.816, 24.503], [9.485, 2.428, 24.08], [2.481, 6.423, 22.482], [4.231, 6.373, 24.439], [2.482, 1.176, 22.498], [2.481, 7.669, 24.071], [4.185, 3.874, 18.919], [9.055, 1.27, 15.212], [9.482, 9.148, 22.689], [7.371, 7.612, 19.78], [5.984, 2.428, 24.08], [4.263, 10.493, 20.813], [5.82, 1.257, 20.359], [9.576, 0.436, 18.949], [2.666, 6.586, 20.342], [5.979, 6.427, 22.482], [1.575, 6.087, 16.374], [0.735, 5.01, 22.964], [2.482, 3.894, 22.683], [7.733, 8.816, 24.504], [0.733, 3.572, 24.499], [7.652, 10.47, 20.871], [9.482, 7.672, 24.073], [9.154, 5.38, 18.579], [4.553, 7.535, 19.874], [7.776, 5.204, 20.843], [6.018, 4.951, 18.783], [5.612, 2.309, 18.55], [9.319, 6.49, 20.24], [4.232, 10.262, 22.98], [0.809, 2.782, 20.844], [9.485, 6.424, 22.486], [9.607, 1.523, 17.145], [7.734, 10.264, 22.983], [5.984, 3.898, 22.685], [7.734, 1.13, 24.457], [2.483, 2.425, 24.081], [0.732, 10.262, 22.981], [9.486, 3.894, 22.681], [7.736, 5.01, 22.962], [0.736, 1.128, 24.457], [4.231, 8.814, 24.501], [9.731, 1.711, 20.518], [4.234, 1.128, 24.456], [7.729, 2.493, 20.267], [4.253, 5.164, 20.847], [8.132, 10.207, 17.25], [0.749, 0.191, 20.862], [5.984, 9.152, 22.693], [7.736, 3.573, 24.495], [5.983, 1.18, 22.498], [5.982, 7.67, 24.071], [6.482, 10.489, 15.279], [8.044, 9.442, 19.239], [7.329, 7.592, 14.936], [4.232, 5.01, 22.964], [2.482, 9.148, 22.69], [3.73, 3.594, 16.792], [9.484, 1.174, 22.5], [9.724, 8.304, 19.52], [7.731, 6.375, 24.435], [4.192, 2.573, 20.553], [2.374, 1.544, 20.461], [0.855, 0.624, 16.909], [6.08, 10.247, 18.765], [4.232, 3.571, 24.497], [7.768, 3.794, 18.766], [2.618, 1.665, 17.069], [5.986, 6.277, 20.356], [5.059, 6.003, 14.724], [8.611, 1.733, 12.634], [9.88, 10.007, 13.707], [2.063, 4.049, 13.884], [2.83, 5.446, 18.715], [0.845, 4.616, 18.122], [1.659, 7.92, 14.502], [2.298, 2.871, 18.731], [0.79, 9.44, 18.461], [3.302, 5.14, 15.414], [2.579, 0.409, 18.759], [2.134, 8.321, 19.72], [1.276, 9.229, 12.93], [8.486, 9.248, 15.351], [3.957, 9.234, 18.707], [7.7, 2.527, 17.151], [4.332, 0.582, 16.701], [0.999, 3.989, 11.869], [4.494, 0.248, 14.436], [9.814, 2.943, 18.598]]}, "structure_after_r2SCAN": {"cell_angstrom": [10.5, 10.5, 30.0], "elements": "O Si O Si O O Si Si O Si O Si O O O O Si O O O O Si Si O O O Si O O O O O Si O O O O Si O O O O Si O O Si Si Si O O O Si O O Si O O O O O O Si Si O O O O O Si Si Si Si O Hf O O Hf O O O Hf Hf O O O Hf O Hf O Hf O O Hf O O O O Hf O O O O O Hf Hf O O Hf Hf O O Hf Hf O Hf O O Hf O O O O O O O O Hf O Hf O Hf O O O O O O Hf O O O Hf Hf Hf O O O O O Tb O O Tb Tm O O Tm Tm Tb O O Tm Tb O", "tags": "00111000011111000101011110011001010101110110101111110011011000000000001111222222211212111121222212111111212122222222212111122221112212121111211111111111111111111111", "positions_angstrom": [[10.264, 2.8, 5.773], [2.263, 7.018, 7.318], [10.553, 8.364, 16.443], [5.625, 2.321, 11.832], [3.594, 7.29, 11.448], [3.798, 2.827, 8.562], [10.419, 5.594, 7.813], [8.931, 3.667, 6.282], [3.517, 6.931, 6.314], [6.342, 6.902, 14.033], [3.769, 0.73, 10.1], [3.384, 2.337, 10.058], [9.027, 4.454, 11.803], [5.281, 9.119, 10.819], [2.628, 7.058, 8.898], [5.298, 7.05, 8.138], [6.586, 6.3, 8.73], [4.409, 3.07, 11.089], [7.691, 7.498, 8.796], [8.928, 6.846, 11.026], [1.378, 5.684, 7.134], [9.761, 1.16, 13.743], [4.476, 8.498, 12.066], [9.075, 2.44, 10.219], [0.633, 0.175, 11.417], [4.754, 1.205, 6.621], [3.985, 2.627, 6.958], [6.191, 1.078, 10.905], [1.112, 3.1, 16.146], [5.816, 10.239, 8.592], [1.142, 0.468, 6.403], [5.527, 8.124, 13.23], [9.658, 3.0, 8.843], [3.539, 9.633, 12.766], [2.437, 2.69, 6.41], [0.56, 2.185, 13.554], [10.167, 6.987, 8.59], [7.858, 5.712, 11.49], [2.635, 8.52, 16.947], [6.875, 3.348, 11.709], [7.506, 3.908, 5.496], [1.294, 8.314, 10.877], [5.258, 0.049, 10.087], [3.308, 9.922, 7.713], [2.765, 1.53, 14.886], [5.055, 7.336, 6.551], [0.446, 9.66, 10.244], [9.061, 7.625, 9.606], [6.77, 5.637, 10.241], [5.297, 1.879, 13.308], [9.429, 9.138, 9.973], [1.514, 7.717, 16.03], [1.452, 8.335, 6.809], [1.031, 9.946, 8.81], [2.296, 7.036, 10.49], [1.928, 2.721, 10.567], [5.306, 8.948, 6.327], [1.605, 5.716, 11.006], [7.096, 6.023, 12.852], [5.923, 6.235, 5.686], [10.247, 4.506, 8.995], [1.723, 9.815, 7.388], [6.281, 4.722, 6.257], [6.855, 5.044, 7.746], [4.933, 3.802, 6.329], [8.547, 2.899, 7.665], [9.44, 5.187, 6.592], [0.447, 2.175, 8.258], [0.943, 2.064, 6.688], [4.836, 10.209, 7.286], [1.678, 2.711, 14.655], [8.405, 2.926, 11.609], [0.971, 5.745, 20.387], [6.597, 0.916, 17.032], [0.99, 6.345, 24.411], [0.985, 8.787, 24.473], [9.74, 2.399, 24.05], [2.736, 6.394, 22.452], [4.486, 6.344, 24.41], [2.737, 1.147, 22.468], [2.736, 7.64, 24.042], [4.43, 3.854, 18.91], [9.232, 1.322, 15.233], [9.737, 9.119, 22.659], [7.633, 7.61, 19.844], [6.239, 2.399, 24.05], [4.514, 10.464, 20.785], [6.05, 1.232, 20.331], [9.789, 0.428, 18.94], [2.935, 6.575, 20.291], [6.234, 6.398, 22.452], [1.675, 6.092, 16.364], [0.989, 4.982, 22.934], [2.737, 3.865, 22.653], [7.988, 8.787, 24.474], [0.988, 3.544, 24.469], [7.907, 10.444, 20.85], [9.737, 7.643, 24.043], [9.386, 5.398, 18.552], [4.821, 7.487, 19.771], [8.031, 5.16, 20.8], [6.262, 4.93, 18.762], [5.775, 2.259, 18.517], [9.56, 6.494, 20.21], [4.487, 10.234, 22.95], [1.054, 2.764, 20.837], [9.74, 6.395, 22.456], [9.82, 1.528, 17.159], [7.989, 10.235, 22.953], [6.239, 3.87, 22.655], [7.989, 1.102, 24.427], [2.738, 2.397, 24.051], [0.987, 10.234, 22.951], [9.741, 3.865, 22.651], [7.991, 4.981, 22.932], [0.991, 1.1, 24.427], [4.486, 8.785, 24.471], [9.971, 1.702, 20.503], [4.489, 1.099, 24.426], [7.946, 2.467, 20.247], [4.501, 5.147, 20.816], [8.355, 10.216, 17.226], [0.998, 0.173, 20.813], [6.239, 9.123, 22.663], [7.991, 3.544, 24.465], [6.238, 1.151, 22.468], [6.237, 7.641, 24.042], [6.718, 10.493, 15.247], [8.274, 9.43, 19.22], [7.472, 7.6, 14.922], [4.487, 4.981, 22.934], [2.736, 9.12, 22.66], [3.935, 3.564, 16.765], [9.738, 1.146, 22.47], [9.96, 8.284, 19.465], [7.986, 6.347, 24.405], [4.441, 2.568, 20.563], [2.625, 1.531, 20.44], [1.07, 0.647, 16.9], [6.33, 10.236, 18.74], [4.487, 3.542, 24.467], [8.028, 3.815, 18.785], [2.855, 1.664, 17.056], [6.236, 6.258, 20.333], [5.202, 6.054, 14.785], [8.732, 1.785, 12.672], [10.018, 10.054, 13.714], [2.238, 4.036, 13.879], [3.106, 5.455, 18.647], [1.072, 4.627, 18.133], [1.776, 7.884, 14.438], [2.543, 2.865, 18.732], [1.032, 9.447, 18.451], [3.446, 5.141, 15.442], [2.833, 0.41, 18.728], [2.418, 8.319, 19.689], [1.422, 9.292, 12.927], [8.687, 9.24, 15.341], [4.206, 9.214, 18.616], [7.914, 2.523, 17.193], [4.555, 0.55, 16.673], [1.091, 3.992, 11.902], [4.708, 0.205, 14.425], [10.041, 2.942, 18.616]]}, "notes_on_the_results": {"known_limit": "Where our DFT code holds a lanthanide's 4f shell in the core, it uses pslibrary's PAW files with an added f projector. That projector was set by agreement with VASP, so a repeat in VASP isn't wholly independent. "}, "run_times": ["melt and quench of 2 cells with the learned potential PET-MAD, 64 runs (164 atoms): 1,967 to 5,433 s each on 4 vCPUs (AMD EPYC, Intel Xeon).", "r²SCAN relaxation in our DFT code, 128 runs (164 atoms): 155 to 978 s each on 16 vCPUs (AMD EPYC, Intel Xeon).", "HSE06 single point in our DFT code, 4 runs (164 atoms): 608 to 1,750 s each on 16 vCPUs (AMD EPYC, Intel Xeon)."]}